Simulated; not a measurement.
{"formula": "TlNpS2Cl", "space_group": "P2_1/m", "property": "magnetic ordering temperature, exchange couplings and magnons", "method": {"name": "r²SCAN linear response, with a classical Monte Carlo", "program": "The DFT code and UppASD 6.0.2", "known_error": "Our tests had too few crystals with such spins to give its error."}, "notes": ["These values belong to the calculated collinear order, which may well not be the real one, and another order would have others.", "The spins are turned slightly, with all the electrons free to relax, and the energy is mapped on E = −Σ J e·e over pairs of unit vectors, so a positive J favours parallel spins.", "The response is on a k-mesh of 40 points, with 212 empty bands and a smearing of 0.05 eV.", "The Curie–Weiss temperature is much rougher than an ordering temperature, and can have the wrong sign where couplings compete.", "With the same couplings, quantum spins S would have mean-field and Curie–Weiss temperatures (S + 1)/S times as large as these classical ones.", "The remaining notes are on the crystal's structure and ground state.", "A partly filled 5f shell has several states in r²SCAN, and a calculation can end in one that is up to 0.1 eV per atom above the lowest, with another gap and another ranking of the magnetic orders.", "The ground state's moments on neptunium are the spins alone, without the orbital moments that spin–orbit coupling brings. The real moments on neptunium, and their order, may be quite different, or they may vanish.", "r²SCAN puts the filled 5f levels of neptunium too high and the empty ones too low, so the real gap may be much wider than r²SCAN's.", "With spin–orbit coupling a gap in r²SCAN+rVV10 is usually too narrow, so it needn't be nearer the real one than the gap without.", "r²SCAN+rVV10 can choose the wrong magnetic order, or give one to a crystal that really has none."], "caution": "Some of these results are doubtful; see the notes after them.", "structure": {"cell": {"a": 8.414, "b": 4.007, "c": 8.85, "beta": 104.75}, "sites": [["Tl", "2e", 0.1843, 0.25, 0.2483], ["Np", "2e", 0.6817, 0.25, 0.1593], ["S", "2e", 0.1239, 0.25, 0.8769], ["S", "2e", 0.5409, 0.25, 0.8427], ["Cl", "2e", 0.7857, 0.25, 0.4608]], "relaxed_in": "r²SCAN+rVV10", "starting_structure": "a calculated one from the Alexandria database"}, "values": {"neel_temperature_K": null}, "ground_state": {"method": "r²SCAN+rVV10", "program": "dft", "energy_above_hull_meV_per_atom": 62, "magnetic_order": "antiferromagnetic"}, "notes_on_the_results": {"notes": ["Because of the f moments of Np, none of the figures below is given as a value.", "In this calculation it is an insulator. Its spins are Np 2.98 μB, with what they induce around them. Spin–orbit coupling is left out, and the functional describes the f moments of Np badly, so what follows may be far from the truth.", "The chief couplings in meV, each with the first atom's number of such neighbours and how their spins lie: Np–Np +5.49 (2 at 4.01 Å, parallel), +6.80 (2 at 4.11 Å, opposed), +0.17 (2 at 7.00 Å, opposed), +0.06 (2 at 7.25 Å, parallel), +0.08 (2 at 8.97 Å, parallel).", "All of one atom's couplings add up to: Np −2.78 meV. In such a sum each counts as positive where it favours this order. The model fades them out between 7 and 14 Å, and each sum is of the faded ones, though the chief couplings are given whole. In the model, parallel spins lie 14 meV per spin below this order, with the structure held.", "Cooled in UppASD, the model ends in another collinear order, 14 meV per spin below this order. In that state the Np–Np pairs at 4.11 Å that are opposed in this order have a mean cosine of +1.00, and the Np–Np pairs at 7.00 Å that are opposed in this order have a mean cosine of +1.00.", "In a classical Monte Carlo (UppASD) the cooled state orders at 25 K, against 97 K in mean field. That state isn't the collinear order that was calculated. Couplings from small turns may not hold so far from the calculated order, so they suggest only that turning some spins would lower it. In one direction its order has next to no stiffness, since its layers or chains are hardly coupled or since couplings cancel, and a lone layer or chain of such spins never quite orders. So the Monte Carlo's figure is only an estimate: the temperature at which the order spreads across the finite sample that was simulated, or across one of its layers. Whether and where the real crystal orders would depend on its anisotropy and on quantum fluctuations, which are left out. The Curie–Weiss temperature is +97 K for these classical spins.", "In our tests this response put near neighbours' couplings up to about 4 meV too far in favour of the order that it started from. With couplings as weak as these, that can decide whether the order is stable, and raise its temperature and its magnons' energies and speeds."]}, "run_times": {"this_property": ["r²SCAN single point (20 atoms, 24 k-points, spin-polarised, light settings): 49 s on 16 vCPUs (Intel Xeon).", "r²SCAN single point with exchange couplings (20 atoms, 40 k-points, spin-polarised): 11 min on 32 vCPUs (Intel Xeon).", "UppASD, classical Heisenberg Monte Carlo temperature scan with the model's ground state (4 spins and 144 couplings per cell, supercells of some thousands of spins): 39 s on 16 vCPUs (AMD EPYC).", "Together these used 6.4 vCPU-hours."]}}